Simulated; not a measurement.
{"formula": "Cu2Mg(PO4)2", "space_group": "P1", "property": "electric field gradients and quadrupole couplings", "method": {"name": "r²SCAN+U (U = 3 eV on Cu)", "program": "dft", "known_error": "In our tests on 74 crystals, none a known magnet or with a U, 83 quadrupole couplings lay typically 10% from the measured ones, but small ones can be far off, and in four salts with nearly degenerate d orbitals Fe's Mössbauer splittings were mostly 1.6 to 3 times too large."}, "notes": ["The gradients are for atoms at rest. Vzz is the tensor's principal value of largest size. A coupling is the size of eQVzz/h, for the isotope's tabulated quadrupole moment Q (Stone, IAEA, INDC(NDS)-0833, 2021). A site's number counts its element's sites in the structure's order.", "The gradients are those of the magnetic state, whose order, uneven filling of the orbitals or slight distortion can give a site a gradient or an asymmetry that the structure's symmetry forbids. Where it makes a site's atoms differ, the largest is given. An NQR line leaves out the hyperfine field of that order, which would split it.", "The remaining notes are on the crystal's structure and ground state.", "In our tests on ten oxides and oxychlorides of divalent Cu, the gap in r²SCAN with a U missed measured ones by 0.4 eV on average, and was from 1.0 too narrow to 0.4 too wide.", "r²SCAN+U can choose the wrong magnetic order, or give one to a crystal that really has none."], "caution": "Some of these results are doubtful; see the notes after them.", "values": {"sites": {"Cu1": {"Vzz_1e21_V_per_m2": 22.8, "asymmetry": 0.79, "Vzz_axis": "towards a neighbouring O", "isotope": "63Cu", "quadrupole_coupling_size_MHz": 121, "highest_NQR_line_MHz": 66.6}, "Cu2": {"Vzz_1e21_V_per_m2": -11.4, "asymmetry": 0.04, "Vzz_axis": "at 87° to its shortest bond (to O)", "isotope": "63Cu", "quadrupole_coupling_size_MHz": 60.5, "highest_NQR_line_MHz": 30.3}, "Mg": {"Vzz_1e21_V_per_m2": 1.58, "asymmetry": 0.89, "isotope": "25Mg", "quadrupole_coupling_size_MHz": 7.61, "highest_NQR_line_MHz": 2.05}, "P1": {"Vzz_1e21_V_per_m2": -2.06, "asymmetry": 0.34}, "P2": {"Vzz_1e21_V_per_m2": -2.57, "asymmetry": 0.51}, "O1": {"Vzz_1e21_V_per_m2": -10.9, "asymmetry": 0.76, "isotope": "17O", "quadrupole_coupling_size_MHz": 6.78, "highest_NQR_line_MHz": 1.86}, "O2": {"Vzz_1e21_V_per_m2": 8.16, "asymmetry": 0.38, "isotope": "17O", "quadrupole_coupling_size_MHz": 5.05, "highest_NQR_line_MHz": 1.48}, "O3": {"Vzz_1e21_V_per_m2": 8.55, "asymmetry": 0.56, "isotope": "17O", "quadrupole_coupling_size_MHz": 5.29, "highest_NQR_line_MHz": 1.51}, "O4": {"Vzz_1e21_V_per_m2": 9.44, "asymmetry": 0.94, "isotope": "17O", "quadrupole_coupling_size_MHz": 5.84, "highest_NQR_line_MHz": 1.56}, "O5": {"Vzz_1e21_V_per_m2": 8.89, "asymmetry": 0.77, "isotope": "17O", "quadrupole_coupling_size_MHz": 5.5, "highest_NQR_line_MHz": 1.51}, "O6": {"Vzz_1e21_V_per_m2": 9.03, "asymmetry": 0.5, "isotope": "17O", "quadrupole_coupling_size_MHz": 5.59, "highest_NQR_line_MHz": 1.6}, "O7": {"Vzz_1e21_V_per_m2": 9.79, "asymmetry": 0.46, "isotope": "17O", "quadrupole_coupling_size_MHz": 6.06, "highest_NQR_line_MHz": 1.75}, "O8": {"Vzz_1e21_V_per_m2": 8.7, "asymmetry": 0.94, "isotope": "17O", "quadrupole_coupling_size_MHz": 5.39, "highest_NQR_line_MHz": 1.44}}}, "structure": {"cell": {"a": 4.847, "b": 5.269, "c": 6.296, "alpha": 71.87, "beta": 87.07, "gamma": 68.68}, "sites": [["Cu", "1a", 0, 0, 0], ["Cu", "1a", 0.2823, 0.2273, 0.3097], ["Mg", "1a", 0.5661, 0.4753, 0.622], ["P", "1a", 0.6423, 0.5784, 0.0908], ["P", "1a", 0.9233, 0.8716, 0.5384], ["O", "1a", 0.0469, 0.0015, 0.3123], ["O", "1a", 0.132, 0.5687, 0.6522], ["O", "1a", 0.4336, 0.8825, 0.9731], ["O", "1a", 0.5182, 0.449, 0.3139], ["O", "1a", 0.6139, 0.87, 0.4871], ["O", "1a", 0.67, 0.382, 0.9461], ["O", "1a", 0.8935, 0.0722, 0.6808], ["O", "1a", 0.9507, 0.579, 0.1435]], "relaxed_in": "r²SCAN+U (U = 3 eV on Cu)", "starting_structure": "a calculated one from the Materials Project"}, "ground_state": {"method": "r²SCAN+U", "program": "dft", "energy_above_hull_meV_per_atom": 0, "magnetic_order": "antiferromagnetic"}, "notes_on_the_results": {"notes": ["By Löwdin's projections, Cu1's d orbitals hold 9.21 electrons, and dxy + dx²−y² − (dxz + dyz)/2 − dz² is +0.62, with z along the axis of Vzz; Cu2's d orbitals hold 9.25 electrons, and dxy + dx²−y² − (dxz + dyz)/2 − dz² is −0.66, with z along the axis of Vzz. These counts move charge from anions to cations, so they compare only between sites with like neighbours, and to about 0.03 electron. A positive imbalance makes Vzz more positive, but uneven p orbitals, which aren't counted, often outweigh it.", "Where the asymmetry is near 1, Vzz's sign and axis say little.", "The remaining notes are on the crystal's structure and ground state.", "The electrons with a U may settle in several states, and this is the lowest that a search found in this cell."]}, "run_times": {"this_property": ["r²SCAN+U single point with electric field gradients (26 atoms, 168 k-points, spin-polarised): 64 s on 16 vCPUs (AMD EPYC).", "r²SCAN+U single point (26 atoms, 168 k-points, spin-polarised): 73 s on 16 vCPUs (AMD EPYC).", "Together these used 37 vCPU-minutes."]}}